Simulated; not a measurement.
{"formula": "Sc2CoCuSn2", "space_group": "P3m1", "property": "plasma frequency and Fermi velocity", "method": {"name": "r²SCAN", "program": "The DFT code and BoltzTraP2 26.3.1", "known_error": "In our tests on 28 metals, its plasma frequencies missed the measured ones by 13% in the median and were mostly too high, most of all in the magnets Fe and FeSn, at 1.7 and 2.6 times the measured."}, "notes": ["BoltzTraP2 interpolated the bands from 257 irreducible k-points. The sums over the Fermi surface are at 300 K, without spin–orbit coupling, averaged over magnetic domains. The plasma frequency is Drude's, unscreened. All electrons are taken to have one mean free path λ, which isn't calculated. Correlations that make electrons heavier are left out.", "These are the figures of the magnetic order that is given, and can change much with that order.", "The remaining notes are on the crystal's structure and ground state.", "r²SCAN puts the magnetic metals Cr, Fe and Co too low in energy beside many of their compounds, so one that has been made can seem unstable, most of all where that element is among its competing phases.", "A non-collinear magnetic order, of which none was calculated, may be lower.", "r²SCAN can give a metal moments that are too large, or that the real one lacks, and can choose the wrong order."], "caution": "The crystal's structure or ground state is in some doubt; see the notes after the results.", "values": {"plasma_frequency_eV": 2.04, "rms_fermi_velocity_1e5_m_per_s": 2.49, "resistivity_times_mean_free_path_1e-16_ohm_m2": 31.9, "lowest_plasma_frequency_eV": 1.59, "highest_plasma_frequency_eV": 2.23, "resistivity_times_mean_free_path_along_best_axis_1e-16_ohm_m2": 26.6, "resistivity_times_mean_free_path_along_worst_axis_1e-16_ohm_m2": 53.0}, "structure": {"cell": {"a": 4.39, "c": 6.779}, "sites": [["Sc", "1a", 0, 0, 0], ["Sc", "1a", 0, 0, 0.4893], ["Co", "1b", "1/3", "2/3", 0.1793], ["Cu", "1c", "2/3", "1/3", 0.6629], ["Sn", "1b", "1/3", "2/3", 0.7668], ["Sn", "1c", "2/3", "1/3", 0.2598]], "relaxed_in": "r²SCAN", "starting_structure": "a calculated one, made by putting other elements into a structure from the Materials Project or the Crystallography Open Database and relaxing it with the learned potential PET-OMat"}, "ground_state": {"method": "r²SCAN", "program": "dft", "energy_above_hull_meV_per_atom": 41, "magnetic_order": "antiferromagnetic"}, "notes_on_the_results": {"notes": ["The plasma frequency is 2.23 eV in the ab plane and 1.59 along c, with a root mean square of 2.04. On their own k-mesh, these sums have 0.48 states per eV and atom at the Fermi level.", "The resistivity times λ is 26.6 × 10⁻¹⁶ Ω m² in the ab plane and 53.0 along c, with a harmonic mean of 31.9.", "The remaining notes are on the crystal's structure and ground state.", "In its magnetic order, a distortion shifts atoms by up to 0.01 Å, which is averaged out in the structure that is given."]}, "run_times": {"this_property": ["r²SCAN single point with band energies, 3 runs (12 atoms, 384 k-points, spin-polarised): from 47 s (bands at 95 k-points) to 2.0 min (bands at 320 k-points) on 16 vCPUs (AMD EPYC), summing to 3.9 min.", "BoltzTraP2, band interpolation and Boltzmann transport, 2 runs (12 atoms, 12 bands): 3 s (95 irreducible k-points) and 3 s (257 irreducible k-points) on 4 vCPUs (AMD EPYC).", "Together these used 62 vCPU-minutes."]}}